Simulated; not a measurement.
{"formula": "Hf3Cu6Ga5", "space_group": "Immm", "property": "electric field gradients and quadrupole couplings", "method": {"name": "r²SCAN", "program": "dft", "known_error": "In our tests on 74 crystals, 83 quadrupole couplings of various elements lay typically 10% from the measured ones, and within 25% four times in five, though small ones can be far off."}, "notes": ["The gradients are for atoms at rest. Vzz is the tensor's principal value of largest size. A coupling is the size of eQVzz/h, for the isotope's tabulated quadrupole moment Q (Stone, IAEA, INDC(NDS)-0833, 2021). A site's number counts its element's sites in the structure's order.", "Spin–orbit coupling is left out, which can move the gradients at and beside Hf. In our tests it moved some heavy elements' by next to nothing, and Bi's in Bi₂Se₃ by over half."], "values": {"sites": {"Hf1": {"Vzz_1e21_V_per_m2": -16.6, "asymmetry": 0.5, "isotope": "177Hf", "quadrupole_coupling_size_MHz": 1355, "highest_NQR_line_MHz": 283}, "Hf2": {"Vzz_1e21_V_per_m2": -6.37, "asymmetry": 0.41, "isotope": "177Hf", "quadrupole_coupling_size_MHz": 519, "highest_NQR_line_MHz": 109}, "Cu1": {"Vzz_1e21_V_per_m2": 2.83, "asymmetry": 0.51, "Vzz_axis": "along b", "isotope": "63Cu", "quadrupole_coupling_size_MHz": 15.0, "highest_NQR_line_MHz": 7.83}, "Cu2": {"Vzz_1e21_V_per_m2": 1.47, "asymmetry": 0.19, "Vzz_axis": "at 77° to its shortest bond (to Ga)", "isotope": "63Cu", "quadrupole_coupling_size_MHz": 7.83, "highest_NQR_line_MHz": 3.94}, "Ga1": {"Vzz_1e21_V_per_m2": -1.14, "asymmetry": 0.18, "isotope": "69Ga", "quadrupole_coupling_size_MHz": 4.7, "highest_NQR_line_MHz": 2.36}, "Ga2": {"Vzz_1e21_V_per_m2": 5.46, "asymmetry": 0.42, "isotope": "69Ga", "quadrupole_coupling_size_MHz": 22.6, "highest_NQR_line_MHz": 11.6}}}, "structure": {"cell": {"a": 4.048, "b": 8.746, "c": 11.663}, "sites": [["Hf", "2a", 0, 0, 0], ["Hf", "4i", 0, 0, 0.2969], ["Cu", "4h", 0, 0.1743, 0.5], ["Cu", "8l", 0, 0.28, 0.135], ["Ga", "2d", 0.5, 0, 0.5], ["Ga", "8l", 0, 0.3583, 0.3424]], "relaxed_in": "r²SCAN", "starting_structure": "a guess, made by putting other elements into another crystal's structure, and relaxing or resizing it with learned potentials"}, "ground_state": {"method": "r²SCAN", "program": "dft", "energy_above_hull_meV_per_atom": 13, "magnetic_order": "none"}, "notes_on_the_results": {"notes": ["By Löwdin's projections, Cu1's d orbitals hold 9.69 electrons, and dxy + dx²−y² − (dxz + dyz)/2 − dz² is 0.00, with z along the axis of Vzz; Cu2's d orbitals hold 9.68 electrons, and dxy + dx²−y² − (dxz + dyz)/2 − dz² is −0.04, with z along the axis of Vzz. These counts move charge from anions to cations, so they compare only between sites with like neighbours, and to about 0.03 electron. A positive imbalance makes Vzz more positive, but uneven p orbitals, which aren't counted, often outweigh it.", "At Hf1, Hf2, Ga1 and Ga2, a coarser mesh of k-points may change the gradient by up to a quarter, or by 0.04 × 10²¹ V/m² where it is small."]}, "run_times": {"this_property": ["r²SCAN single point with electric field gradients, 2 runs (14 atoms): 23 s (432 k-points) and 51 s (1,080 k-points) on 16 vCPUs (Intel Xeon).", "r²SCAN single point (14 atoms, 432 k-points): 29 s on 16 vCPUs (Intel Xeon).", "Together these used 27 vCPU-minutes."]}}